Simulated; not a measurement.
{"formula": "CaBi2O4", "space_group": "C2/m", "property": "lattice thermal conductivity", "of": {"temperature_K": 300}, "method": {"name": "the phonons' Boltzmann equation with three-phonon, four-phonon and isotope scattering, and wave-like tunnelling between branches, on forces from r²SCAN", "program": "The DFT code, phono3py 4.13 and FourPhonon 1.3, with our own scripts for the force constants", "known_error": "In our test of r²SCAN near 300 K on 44 crystals that are bonded in three dimensions, it lay typically 13% above single crystals' measured values and 50% above polycrystals', and one in ten was off by a factor of 2."}, "notes": ["The crystal is taken as perfectly ordered, and any mixing of its elements on one kind of site, as in a solid solution, would usually lower the conductivity, and greatly if their masses differ widely.", "The conductivity is a mean over directions, for the perfect lattice as it is at 0 K, whether or not that survives to this temperature.", "The force constants were fitted to the forces in 206 randomly displaced supercells, with Born charges found by perturbation theory with r²SCAN.", "The strongest bonds set the cubic forces' share, which says little of a loosely held atom.", "The carriers' medians are weighted by the heat that each mode carries, and that of the free path needn't be the product of the other two. These medians follow whichever modes still carry the heat, so more scattering can raise them.", "The carriers' speed along a direction is only its part that way, and the figures that name no direction are of the mean.", "Branches are counted from the lowest at each wavevector.", "The phonons' mesh has 1,710 wavevectors, and a listed mode's share of the heat is that of all its equivalent wavevectors together. The modes nearest Γ also stand for the longer waves that the mesh misses, so their shares, and those of the lowest frequencies, depend on the mesh.", "Tunnelling between branches is in the conductivity, and is left out of the shares of the heat and of the medians.", "The grains' walls are taken to scatter every phonon. The values by axis within one grain have the bulk crystal's tunnelling.", "Wavevectors q are in the reciprocal axes of the conventional cell.", "The vibrations are calculated without spin–orbit coupling, which can shift them with such heavy atoms."], "values": {"conductivity_W_per_m_K": 3.7, "conductivity_by_axis_W_per_m_K": {"a": 2.5, "b": 5.9, "c": 2.8}, "isotopically_pure_conductivity_W_per_m_K": 3.7, "conductivity_in_100_nm_grains_W_per_m_K": 2.9, "conductivity_by_axis_within_one_100_nm_grain_W_per_m_K": {"a": 1.6, "b": 5.0, "c": 2.1}, "frequency_below_which_heat_is_carried_in_100_nm_grains_cm-1": {"50%": 64, "90%": 258}, "percent_of_heat_by_the_lowest_three_branches_in_100_nm_grains": 58, "lattice_thermal_diffusivity_mm2_per_s": 1.8, "isochoric_heat_capacity_MJ_per_m3_K": 2.03, "heat_carriers": {"median_free_path_nm": 14, "median_speed_km_per_s": 2.2, "median_lifetime_ps": 7.0, "percent_of_heat_capacity_that_carries_half_the_heat": 2.7}, "heat_carriers_along_the_best_direction": {"median_speed_km_per_s": 2.0, "median_lifetime_ps": 5.1, "percent_of_heat_capacity_that_carries_half_the_heat": 3.2}, "heat_carriers_along_the_worst_direction": {"median_speed_km_per_s": 1.5, "median_lifetime_ps": 19, "percent_of_heat_capacity_that_carries_half_the_heat": 0.26}, "frequency_below_which_heat_is_carried_cm-1": {"50%": 49, "90%": 231}, "percent_of_heat_by_frequency_cm-1": {"0 to 50": 51, "50 to 100": 26, "100 to 150": 8, "150 to 200": 4, "200 to 250": 3, "250 to 300": 3, "300 to 350": 2, "over 350": 4}, "percent_of_heat_by_branch": {"1": 17, "2": 27, "3": 23, "4": 8, "5": 4, "6": 2, "7 to 21": 19}, "modes_that_carry_the_most_heat": [{"branch": 3, "at": "q = (1/5, 0, 0)", "equivalent_wavevectors": 2, "frequency_cm-1": 21, "speed_km_per_s": 3.1, "lifetime_ps": 110, "percent_of_heat": 2.6}, {"branch": 2, "at": "q = (1/5, 1/19, 0)", "equivalent_wavevectors": 4, "frequency_cm-1": 19, "speed_km_per_s": 2.3, "lifetime_ps": 92, "percent_of_heat": 1.8}, {"branch": 3, "at": "q = (0, 1/19, 0)", "equivalent_wavevectors": 2, "frequency_cm-1": 22, "speed_km_per_s": 4.4, "lifetime_ps": 51, "percent_of_heat": 1.7}, {"branch": 1, "at": "q = (0, 0, 1/9)", "equivalent_wavevectors": 2, "frequency_cm-1": 12, "speed_km_per_s": 2.0, "lifetime_ps": 180, "percent_of_heat": 1.6}, {"branch": 1, "at": "q = (1/5, 0, 0)", "equivalent_wavevectors": 2, "frequency_cm-1": 11, "speed_km_per_s": 1.7, "lifetime_ps": 240, "percent_of_heat": 1.5}, {"branch": 2, "at": "q = (1/5, 1/19, −1/9)", "equivalent_wavevectors": 4, "frequency_cm-1": 21, "speed_km_per_s": 2.4, "lifetime_ps": 69, "percent_of_heat": 1.4}, {"branch": 2, "at": "q = (0, 1/19, 0)", "equivalent_wavevectors": 2, "frequency_cm-1": 12, "speed_km_per_s": 2.4, "lifetime_ps": 120, "percent_of_heat": 1.2}, {"branch": 2, "at": "q = (0, 0, 1/9)", "equivalent_wavevectors": 2, "frequency_cm-1": 14, "speed_km_per_s": 2.3, "lifetime_ps": 96, "percent_of_heat": 1.1}], "heat_capacity_weighted_anharmonic_linewidth_percent_of_frequency": 3.6, "cubic_forces_at_classical_thermal_displacements_percent_of_harmonic": 16, "four_phonon_percent_of_heat_carrying_phonons_scattering": 10, "tunnelling_percent_of_conductivity": 8}, "structure": {"cell": {"a": 11.241, "b": 3.519, "c": 6.653, "beta": 112.82}, "sites": [["Ca", "2a", 0, 0, 0], ["Bi", "4i", 0.2131, 0, 0.7294], ["O", "4i", 0.1831, 0, 0.3236], ["O", "4i", 0.368, 0, 0.0434]], "relaxed_in": "r²SCAN", "starting_structure": "a calculated one from the Alexandria database"}, "ground_state": {"method": "r²SCAN", "program": "dft", "energy_above_hull_meV_per_atom": 27, "magnetic_order": "none"}, "notes_on_the_results": {"notes": ["The conductivity would be 11% higher without four-phonon scattering, and unchanged in the relaxation-time approximation.", "Our own correction for the longest sound waves, which phono3py's mesh samples poorly, gives 9% of the conductivity.", "Tunnelling isn't calculated again for the mean values without four-phonon scattering, with one isotope of each element and in grains, but is held at 0.29 W/(m K).", "By the fitted force constants, the lowest optical mode at Γ is 63 cm⁻¹, moving the atoms mostly along b, with 98% of its kinetic energy on Bi; and the lowest mode of the waves that double the cell, at q = (1, 0, 1/2), is 24 cm⁻¹, moving the atoms mostly along b, with 90% of its kinetic energy on Bi. Under 40 cm⁻¹ the fit can be off by tens of cm⁻¹, and can hide a weak instability.", "A separate calculation of its harmonic spectrum, by frozen waves, found no imaginary mode at its own wavevectors.", "The remaining notes are on the crystal's structure and ground state.", "The crystal lies 27 meV per atom above another structure of this formula, one from the Materials Project in space group C2/c.", "Without spin–orbit coupling, a wide gap in r²SCAN of an oxide of Bi is typically within about 10% of the measured edge of absorption."]}, "run_times": {"this_property": ["Drawing of randomly displaced supercells: 1 s on 4 vCPUs (Intel Xeon).", "r²SCAN single point, 210 runs: from 9 s (21 atoms, 2×2×2 k-mesh) to 58 s (35 atoms, 9 k-points) on 4 vCPUs (AMD EPYC), summing to 68 min.", "r²SCAN DFPT permittivity and Born charges with their ground state (7 atoms, 120 k-points, further k-points of its own for the field's response): 14 s on 16 vCPUs (AMD EPYC).", "phono3py and FourPhonon, phonon Boltzmann transport with three-phonon scattering and randomly sampled four-phonon processes, after a fit of force constants to given forces (7 atoms, 1,710 three-phonon q-points): 6.5 min on 16 vCPUs (Intel Xeon).", "Together these used 6.3 vCPU-hours."]}}